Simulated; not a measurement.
{"formula": "UTe2Cl2", "space_group": "C2/m", "property": "orbital make-up of the electronic states", "method": {"name": "r²SCAN+rVV10, with Löwdin's projections of the states", "program": "our DFT code", "known_error": "In our tests on 61 crystals, our DFT code and VASP agreed within 0.05 eV on a centre and 1 point on a share nine times in ten, but another choice of orbitals often changes a share by 10 to 60% of itself, and typically moves a centre by 0.1 eV, or by 0.3 for an early metal's d and 0.7 for a metal's p."}, "notes": ["Our DFT code projects the states on free atoms' orbitals, made orthogonal by Löwdin's method, and our own script averages over energy, so counts and shares are approximate.", "A shell's centre is the mean energy of the middle 80% of its filled states, over all its element's atoms, and its marks are the means around their 10% and 90% points. Its count includes its share of the bonds, so a formally empty shell has one too.", "Energies are from the valence-band top, and states are counted down to −12 eV, or −17 for U 6d, Te 5s, Te 5p and Cl 3p. A shell may have gaps between its marks, so its centre is a mean and needn't be a level. Weight in a distant band can pull a mark far out, and the centre too.", "In reality the 5f states of U are much changed by spin–orbit coupling and by correlation, which are left out, so their figures are only a rough guide.", "The shares of the highest filled and the lowest empty state are means over any states that are degenerate with them. Those within 0.3 eV can differ, since a flatter band nearby can outweigh that state.", "The rest of the states lies in shells that aren't named, such as most elements' outer s, or in no orbital, as between the atoms. Most metals' empty p shells aren't projected on, so their neighbours' counts and shares take in part of that weight.", "The d shell of U is wide enough to take in part of the neighbours' states, so its weight in the filled states can be too high.", "These states are calculated without spin–orbit coupling, which would split Te 5p.", "The remaining notes are on the crystal's structure and ground state.", "A partly filled 5f shell has several states in r²SCAN, and a calculation can end in one that is up to 0.1 eV per atom above the lowest, with another gap and another ranking of the magnetic orders.", "The ground state's moments on uranium are the spins alone, without the orbital moments that spin–orbit coupling brings. The real moments on uranium, and their order, may be quite different, or they may vanish.", "r²SCAN puts the filled 5f levels of uranium too high and the empty ones too low, so the real gap may be much wider than r²SCAN's, as it was by 1.5 to 2 eV in our tests of three dioxides.", "r²SCAN+rVV10 can choose the wrong magnetic order, or give one to a crystal that really has none."], "caution": "The crystal's structure or ground state is in some doubt; see the notes after the results.", "values": {"filled_shells": {"U 6d": {"electrons_per_atom": 2.2, "centre_eV": null, "lower_mark_eV": null, "upper_mark_eV": -1.1}, "U 5f": {"electrons_per_atom": 2.9, "centre_eV": -0.67, "lower_mark_eV": -3.0, "upper_mark_eV": -0.3}, "Te 5s": {"electrons_per_atom": 1.8, "centre_eV": -10.82, "lower_mark_eV": -12.4, "upper_mark_eV": -7.1}, "Te 5p": {"electrons_per_atom": 4.1, "centre_eV": -2.34, "lower_mark_eV": -5.1, "upper_mark_eV": -0.8}, "Cl 3p": {"electrons_per_atom": 5.3, "centre_eV": -4.12, "lower_mark_eV": -5.0, "upper_mark_eV": -3.0}}, "shares_within_0.3_eV_of_the_valence_band_top_percent": {"U 5f": 51, "Te 5p": 40, "U 6d": 5, "Cl 3p": 2, "Te 5s": 1, "the rest": 1}, "shares_within_0.3_eV_of_the_conduction_band_bottom_percent": {"U 5f": 48, "Te 5p": 40, "U 6d": 4, "Cl 3p": 3, "Te 5s": 2, "the rest": 2}, "shares_of_the_highest_filled_state_percent": {"U 5f": 52, "Te 5p": 39, "U 6d": 5, "Cl 3p": 2, "Te 5s": 1, "the rest": 1}, "shares_of_the_lowest_empty_state_percent": {"Te 5p": 81, "Te 5s": 9, "U 5f": 4, "U 6d": 1, "Cl 3p": 1, "the rest": 4}}, "structure": {"cell": {"a": 7.054, "b": 13.586, "c": 7.265, "beta": 113.97}, "sites": [["U", "4g", 0, 0.1552, 0], ["Te", "4i", 0.1369, 0, 0.3592], ["Te", "4i", 0.3686, 0, 0.1384], ["Cl", "8j", 0.2086, 0.2171, 0.7617]], "relaxed_in": "r²SCAN+rVV10", "starting_structure": "a calculated one from the Alexandria database"}, "ground_state": {"method": "r²SCAN+rVV10", "program": "our DFT code", "energy_above_hull_meV_per_atom": 54, "magnetic_order": "antiferromagnetic"}, "notes_on_the_results": {"notes": ["Part of U 6d lies far down, among the s bands, which pull its lower mark down to −14.0 eV, and can pull its centre too, which comes out at −4.80 eV, so neither is given as a value.", "The remaining notes are on the crystal's structure and ground state.", "Against the structure on which the magnetic orders were first compared, the lowest one's relaxation strains the crystal by up to 3.7% and shifts atoms by up to 0.09 Å."]}, "run_times": {"this_property": ["Our DFT code, r²SCAN+rVV10 single point with density of states (20 atoms, 36 k-points, 288-point k-mesh for the density of states, spin-polarised): 2.3 min on 16 vCPUs (Intel Xeon)."]}}